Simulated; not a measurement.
{"formula": "RbBr", "space_group": "Fm-3m", "property": "sound speeds, the Debye temperature, and rough estimates of the thermal conductivity", "method": {"name": "Christoffel's equation for sound, starting from the crystal as relaxed in optB88-vdW", "program": "VASP 6.6.1", "run_in": "optB88-vdW", "by_quantity": ["Debye temperature, longitudinal speed of sound, transverse speed of sound: optB88-vdW, from the elastic constants"], "in_general": "The elastic constants, from strained cells in the ground state's own method, give the speeds and the Debye temperature. Cahill's model gives the conductivity of a glass, and Slack's formula a rough one for the crystal, with no scattering calculated and the anharmonicity guessed from Poisson's ratio. In our test on 51 measured crystals, with r²SCAN's elastic constants, Slack's was typically off by a factor of 2.6, either way. The ground state's own program gives the stresses. Our own scripts fit the elastic constants to them, and apply the published formulas."}, "values": {"longitudinal_sound_speed_of_a_polycrystal_in_km/s": 2.72, "shear_sound_speed_of_a_polycrystal_in_km/s": 1.46, "Debye_mean_of_the_sound_speeds_in_km/s": 1.51, "highest_sound_speed_in_any_direction_in_km/s": 3.42, "lowest_sound_speed_in_any_direction_in_km/s": 1.01, "acoustic_impedance_of_a_polycrystal_in_MRayl": 9.2, "Debye_temperature_from_the_elastic_constants_in_K": 131, "least_lattice_thermal_conductivity_at_300_K_by_Cahill's_model_in_W/(m_K)": 0.26, "lattice_thermal_conductivity_at_300_K_by_Slack's_formula_in_W/(m_K)": 1.3}, "structure": {"cell": {"a": 6.863}, "sites": [["Rb", "4a", 0, 0, 0], ["Br", "4b", 0.5, 0.5, 0.5]], "relaxed_in": "optB88-vdW", "starting_structure": "a measured one from the Crystallography Open Database"}, "notes_on_the_results": {"notes": ["Sound, from the elastic constants by VASP's optB88-vdW: in a polycrystal 2.72 km/s lengthwise and 1.46 in shear, from a bulk modulus of 15.5 GPa, a shear modulus of 7.3 GPa and a density of 3.40 g/cm³. Its acoustic impedance is 9.2 MRayl.", "The three waves' speeds in km/s are 3.42, 1.01 and 1.01 along a. Over all directions they range from 1.01 to 3.42.", "Debye temperature: 131 K, from a mean speed of 1.51 km/s, which is over the single crystal's directions and weights the slowest waves most.", "Cahill's model gives 0.26 W/(m K) at 300 K for the conductivity that its lattice would have as a glass, which is roughly the least that it could have.", "Slack's formula gives 1.3 W/(m K) at 300 K, for 2 atoms in the primitive cell and a Grüneisen parameter of 1.75, which is only guessed from Poisson's ratio, 0.30. No scattering of phonons was calculated."]}, "run_times": {"this_calculation": ["The learned potential PET-OMat, finite-difference Hessian to precondition DFT's relaxation, 2 runs (2 atoms): 1 s each on 4 vCPUs (AMD EPYC).", "VASP, optB88-vdW relaxation in a fixed cell for the elastic constants, 2 runs (2 atoms, 6×6×6 k-mesh, 1 step): 18 to 27 s each on 16 vCPUs (AMD EPYC).", "Together these used 12 vCPU-minutes."]}}